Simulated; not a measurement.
{"formula": "NaCuH3", "space_group": "P-1", "property": "band gap", "method": {"name": "HSE06, without phonons or spin–orbit coupling, but for the values that name the coupling", "program": "dft", "known_error": "In our tests on 80 compounds of Cu or Ag, HSE06 missed the measured gap by 0.35 eV on average, and was usually too narrow."}, "notes": ["HSE06's band edges were sought on its k-mesh, at points where the ground state's bands lie at or near their edges, and where its own levels pointed to a narrower gap. So a place that symmetry doesn't fix is usually taken from those bands, and is only rough.", "Coordinates of k are in the reciprocal axes of the conventional cell."], "values": {"band_gap_eV": 2.49, "gap_type": "indirect", "valence_top_at": "near k = (0.5, 0.14, −0.12)", "conduction_bottom_at": "near k = (0.53, 0.46, 0.26)", "least_direct_gap_eV": 2.78, "least_direct_gap_at": "near k = (0.49, 0.41, 0.24)", "band_gap_with_spin_orbit_eV": 2.49}, "structure": {"cell": {"a": 4.574, "b": 5.525, "c": 5.565, "alpha": 81.69, "beta": 76.91, "gamma": 77.38}, "sites": [["Na", "1a", 0, 0, 0], ["Na", "1h", 0.5, 0.5, 0.5], ["Cu", "2i", 0.2511, 0.0196, 0.4762], ["H", "2i", 0.0416, 0.4794, 0.0527], ["H", "2i", 0.0834, 0.8102, 0.3886], ["H", "2i", 0.4638, 0.8634, 0.7]], "relaxed_in": "r²SCAN", "starting_structure": "a calculated one from the Alexandria database"}, "ground_state": {"method": "r²SCAN", "program": "dft", "energy_above_hull_meV_per_atom": 49, "band_gap_eV": 1.7, "magnetic_order": "none"}, "notes_on_the_results": {"notes": ["Spin–orbit coupling doesn't change the gap in r²SCAN on this structure, and so is taken not to change HSE06's."]}, "run_times": {"this_property": ["HSE06 single point with band energies (10 atoms, 80 k-points, bands at 7 k-points): 11 s on 16 vCPUs (Intel Xeon).", "r²SCAN+SOC single point with band energies (10 atoms, 80 k-points, with a search for the band edges over many further k-points): 8 s on 16 vCPUs (Intel Xeon).", "Together these used 5.1 vCPU-minutes.", "Of these, the runs added for a study of the band edges with spin–orbit coupling (methods run: r²SCAN+SOC) used 2.1 vCPU-minutes.", "A calculation may also rest on runs that weren't added for it."]}}